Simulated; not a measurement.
{"formula": "Ca2YAg9", "space_group": "R-3m", "property": "relaxed structure and formation energy", "method": {"name": "r²SCAN", "program": "dft", "known_error": "On alloys and other crystals with few anions or none in our tests, it missed measured formation enthalpies by 0.05 eV per atom and volumes by 1.5% on average. Its competing phases and elements may have used any of our builds. Put on one zero, their energies agreed within 0.13 meV per atom in nine of ten, but about one magnetic run in fifty ended in another state."}, "notes": ["A learned potential took the relaxation's first steps, and DFT finished it. No distortion of lower symmetry was looked for, except any that an order of spins or orbitals brings, so the crystal may be unstable against one.", "The hull is built from a list of measured and predicted phases of these elements, in the same method. Most of those were relaxed by a learned potential and then loosely by DFT, which in a few left the potential's cell as it was.", "In our tests the cohesive energies of 22 transition metals missed by 0.4 eV per atom on average, and a compound carries its elements' errors in proportion.", "The states at the Fermi level are averaged over about 0.1 eV.", "A label such as Ag1 counts that element's sites, in the structure's order.", "The formation energy is relative to fcc Ca, hcp Y (ferromagnetic in r²SCAN, unlike the real metal; the moments lower that metal by about 40 meV per Y atom) and fcc Ag.", "Our list of phases has no other structure of this formula, so none was compared."], "values": {"formation_energy_eV_per_atom": -0.187, "energy_above_hull_meV_per_atom": 57, "cohesive_energy_eV_per_atom": 3.03, "band_gap_eV": 0.0, "states_at_fermi_level_per_eV_per_atom": 0.49, "unenhanced_sommerfeld_coefficient_mJ_per_K2_per_mol_of_atoms": 1.15, "density_g_per_cm3": 7.51, "volume_Å3_per_atom": 21.0, "magnetic_order": "none", "dimensions_of_bonding": 3, "is_polar": false, "nearest_neighbours_Å": {"Ag–Ag": 2.78, "Ca–Ag": 3.22, "Y–Ag": 3.23}, "neighbours": {"Ca": "12 Ag (6 at 3.22, 3 at 3.31 and 3 at 3.46 Å), 3 Ca at 3.54 Å and 1 Y at 3.93 Å", "Y": "18 Ag (6 at 3.23 and 12 at 3.64 Å) and 2 Ca at 3.93 Å", "Ag1": "6 Ag at 2.84 Å and 6 Ca at 3.31 Å [icosahedron]", "Ag2": "9 Ag (3 at 2.82, 3 at 2.85 and 3 at 3.23 Å) and 3 Y at 3.23 Å", "Ag3": "7 Ag at 2.78 to 2.85 Å, 3 Ca (2 at 3.22 and 1 at 3.46 Å) and 2 Y at 3.64 Å [icosahedron]"}, "lowest_mixture_of_other_formulas": [{"formula": "Y14Ag51", "space_group": "P-6", "share_of_atoms": 0.387, "formation_energy_eV_per_atom": -0.239, "structure_is_from": "the Materials Project"}, {"formula": "Ca2Ag7", "space_group": "Cmcm", "share_of_atoms": 0.339, "formation_energy_eV_per_atom": -0.218, "structure_is_from": "the Materials Project"}, {"formula": "CaAg2", "space_group": "Imma", "share_of_atoms": 0.274, "formation_energy_eV_per_atom": -0.28, "structure_is_from": "the Materials Project"}], "energy_above_that_mixture_meV_per_atom": 57}, "structure": {"cell": {"a": 5.587, "c": 27.966}, "sites": [["Ca", "6c", 0, 0, 0.1407], ["Y", "3a", 0, 0, 0], ["Ag", "3b", 0, 0, 0.5], ["Ag", "6c", 0, 0, 0.3329], ["Ag", "18h", 0.1658, 0.8342, 0.2501]], "relaxed_in": "r²SCAN", "before_relaxation": {"source": "a calculated one from the Alexandria database", "space_group": "R-3m", "cell": {"a": 5.652, "c": 28.175}, "sites": [["Ca", "6c", 0, 0, 0.1402], ["Y", "3a", 0, 0, 0], ["Ag", "3b", 0, 0, 0.5], ["Ag", "6c", 0, 0, 0.333], ["Ag", "18h", 0.1657, 0.8343, 0.25]]}}, "notes_on_the_results": {"notes": ["No lower state came from starting with parallel spins."]}, "run_times": {"relaxation_and_ground_state": ["The learned potential PET-MAD, first guess at the structure, which DFT may not use (12 atoms): 18 s on 4 vCPUs (AMD EPYC).", "r²SCAN single point, 5 runs (12 atoms): from 22 s (196 k-points, light settings) to 47 s (392 k-points) on 4 vCPUs (Intel Xeon), summing to 3.1 min.", "r²SCAN relaxation (12 atoms, 196 k-points, 5 steps): 11 s on 16 vCPUs (Intel Xeon).", "r²SCAN single point with band energies (12 atoms, 196 k-points, bands at 98 k-points): 19 s on 16 vCPUs (Intel Xeon).", "Together these used 21 vCPU-minutes."]}}